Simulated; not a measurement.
{"material": "I4/m Zr₅Te₄(110) on Pm-3m SrHg(110)", "family": "joints between two conductors", "design": {"substrate": "SrHg", "film": "Zr5Te4", "fit": 1}, "method": "One abrupt interface between two stoichiometric slabs in vacuum, at 0 K, with the film strained to the substrate. Indices are on the axes of each space group's standard setting. Each crystal was relaxed beforehand in r²SCAN+rVV10 in VASP. The learned potential PET-MAD ranked its faces and endings, and with D3 chose the arrangement, and but for magnetic metals and some other magnets set the film's thinning and inner displacements and each slab's far face, which DFT holds as they are. r²SCAN+rVV10 in our DFT code (PAW, 480 eV, dipole correction) relaxed up to 6 Å on each side of the interface, and the same atoms of each slab alone, for up to three pairs of endings. The values are those of the pair with the highest work of separation less the cost of its two cuts, which is the potential's less what the bare slabs gain in DFT.", "check_against_measurements": {"summary": "The works were compared with published values for 30 pairs. The 6 pairs of solid elements, whose values rest on estimated surface energies, were 0.27 J/m² off (root mean square), but the 24 of a metal on a carbide, nitride or boride, mostly measured as liquid drops and then raised by 28% (the median by which the solid metals' calculated surface energies exceed their liquids' measured surface tensions), were 1.3 J/m² too high on average, and their differences hardly beat predicting none (1.15 against 1.26 J/m²). The work functions of 41 faces, nearly all of elements, were 0.31 eV off, and 0.11 eV too low on average. Works between other compounds, and the distance, are unchecked. About a fifth of the library was added after this comparison: most of its magnets, ordered alloys and semimetals, every crystal of over 24 atoms, and those with Pr, Nd or a noble gas.", "properties": {"work of separation": {"bar": "missed, with an error in a change of 1.18 J/m², against a bar of 0.45 and 1.44 for predicting no change", "least_change_taken_as_resolved": "1.45 J/m²"}, "contact potential": {"bar": "missed, with an error in a change of 0.41 eV, against a bar of 0.30 and 0.82 for predicting no change", "least_change_taken_as_resolved": "0.45 eV"}}}, "warnings": ["Nothing tests how far the two crystals would react in time, or whether this interface could be grown. Other faces, endings or oxygen contents can give very different values."], "substrate": {"formula": "SrHg", "space_group": "Pm-3m", "lattice_lengths_A": [3.949, 3.949, 3.949], "face": "(110)", "cells_in_the_ending": 1, "outer_planes_before_relaxing": "SrHg, SrHg at 2.8 Å", "on_the_relaxed_bare_face": "each element's outermost atom lies at a depth of 0.0 Å for Sr and 0.2 Å for Hg", "bare_work_function_eV": 2.97}, "film": {"formula": "Zr5Te4", "space_group": "I4/m", "lattice_lengths_A": [10.804, 10.804, 3.87], "face": "(110)", "cells_in_the_ending": 1, "outer_planes_before_relaxing": "ZrTe, Te at 0.8 Å, Zr at 2.1 Å, Zr at 2.5 Å", "on_the_relaxed_bare_face": "each element's outermost atom lies at a depth of 0.0 Å for Te and 0.4 Å for Zr", "note": "The lattice lengths are the unstrained crystal's, and the bare levels the strained film's.", "bare_work_function_eV": 3.63}, "fit": "3 cells of Zr₅Te₄(110) on 4 of SrHg(110), with [1-1-3] along [1-12], in 88.2 Å² and 94 atoms; the film is strained by +3.4% and −3.8% in the plane and +0.6% along its normal", "values": {"work_of_separation_J_per_m2": 1.04, "shortest_distance_across_A": 2.97, "contact_potential_eV": 0.66}, "standard_errors": {}, "definitions": {"work_of_separation_J_per_m2": "The energy to part the interface into two relaxed slabs, with the film still strained.", "shortest_distance_across_A": "The shortest distance between an atom of the substrate and one of the film.", "contact_potential_eV": "The film's work function less the substrate's, on the bare faces that join."}, "search": ["the learned potential PET-MAD, with D3's dispersion, relaxed 32 placings, and has a work of separation of 1.08 J/m² for this one", "SrHg ends, before relaxing and in one cell of its face, in SrHg, SrHg at 2.8 Å", "Zr₅Te₄ ends, before relaxing and in one cell of its face, in ZrTe, Te at 0.8 Å, Zr at 2.1 Å, Zr at 2.5 Å"], "other_endings": [], "bonding": "shortest distance across 2.97 Å (Zr–Hg, the film's atom first); contacts within 1.17 times their covalent radii and 0.7 Å of both atoms' shortest: Zr–Hg 2.3 per nm² at 2.97–2.99 Å, Te–Sr 7.9 per nm² at 3.23–3.59 Å, Zr–Sr 2.3 per nm² at 3.37–3.79 Å", "structure": {"cell_A": [[7.897, 5.584, 0.0], [-7.897, 5.584, 0.0], [0.0, 0.0, 40.32]], "symbols": "Sr Hg Sr Hg Sr Hg Sr Hg Sr Hg Sr Hg Sr Hg Sr Hg Sr Hg Sr Hg Sr Hg Sr Hg Sr Hg Sr Hg Sr Hg Sr Hg Sr Hg Sr Hg Sr Hg Sr Hg Te Zr Te Zr Zr Zr Te Zr Te Te Zr Te Zr Zr Zr Te Zr Te Te Zr Te Zr Zr Zr Te Zr Te Te Zr Te Zr Zr Zr Te Zr Te Te Zr Te Zr Zr Zr Te Zr Te Te Zr Te Zr Zr Zr Te Zr Te", "substrate_atoms": 40, "positions_from_the_learned_potential_A": [[-3.95, 5.58, 6.83], [-1.98, 8.37, 7.0], [-3.95, 8.38, 9.69], [-1.98, 5.59, 9.59], [-3.95, 5.58, 12.44], [-1.97, 8.38, 12.44], [3.93, 2.79, 15.26], [-2.1, 5.59, 15.24], [-3.98, 5.59, 18.55], [-1.99, 8.32, 17.74], [7.89, 5.58, 6.83], [1.97, 2.79, 7.0], [0.0, 2.79, 9.69], [-5.92, 5.59, 9.59], [0.0, 0.0, 12.44], [1.97, 2.79, 12.44], [0.02, 2.76, 15.14], [-5.79, 5.59, 15.43], [7.8, 5.58, 17.87], [1.89, 2.76, 18.0], [-0.0, 5.58, 6.83], [1.97, 8.37, 7.0], [0.0, 8.38, 9.69], [1.97, 5.59, 9.59], [-0.0, 5.58, 12.44], [1.97, 8.38, 12.44], [0.04, 8.4, 15.14], [2.1, 5.58, 15.19], [0.06, 5.58, 17.71], [1.87, 8.42, 18.07], [3.95, 5.58, 6.83], [-1.98, 2.79, 7.0], [3.95, 8.38, 9.69], [5.92, 5.59, 9.59], [3.95, 5.58, 12.44], [-1.97, 2.79, 12.44], [3.92, 8.39, 15.3], [5.81, 5.58, 15.25], [3.93, 5.58, 18.34], [-1.98, 2.85, 17.78], [2.22, 3.59, 33.49], [0.03, 9.17, 33.13], [5.75, 5.44, 32.69], [3.08, 5.45, 31.43], [0.52, 7.31, 30.87], [-2.08, 9.17, 30.44], [3.14, 3.6, 29.17], [1.0, 5.45, 28.45], [6.64, 5.44, 28.37], [2.28, 5.47, 25.8], [0.02, 11.05, 25.72], [-2.12, 9.19, 24.99], [3.1, 3.62, 23.74], [0.51, 5.47, 23.23], [5.81, 5.47, 22.76], [3.1, 5.47, 21.52], [1.01, 3.54, 20.78], [-1.27, 9.23, 20.66], [-5.68, 5.45, 33.49], [0.03, 5.45, 33.13], [-2.14, 7.31, 32.69], [-4.81, 7.31, 31.43], [0.52, 3.59, 30.87], [-2.08, 5.44, 30.44], [-4.75, 5.46, 29.17], [1.0, 1.72, 28.45], [-1.26, 7.3, 28.37], [2.28, 1.75, 25.8], [0.02, 7.33, 25.72], [-2.12, 5.47, 24.98], [-4.8, 5.48, 23.74], [0.52, 1.77, 23.26], [-2.05, 7.33, 22.75], [-4.71, 7.34, 21.5], [-6.87, 5.44, 21.03], [-1.21, 5.47, 20.65], [2.22, 7.31, 33.49], [0.03, 1.72, 33.13], [-2.14, 3.58, 32.69], [-4.81, 3.59, 31.43], [-7.38, 5.45, 30.87], [-2.08, 1.72, 30.44], [3.14, 7.32, 29.17], [1.0, 9.17, 28.45], [-1.26, 3.58, 28.37], [2.28, 9.2, 25.8], [0.02, 3.61, 25.72], [-2.12, 1.75, 24.99], [3.11, 7.32, 23.74], [0.51, 9.18, 23.27], [-2.03, 3.6, 22.74], [-4.68, 3.6, 21.51], [1.01, 7.43, 20.81], [-1.25, 1.71, 20.65]], "relaxed_positions_A": [[-3.95, 5.58, 6.83], [-1.98, 8.37, 7.0], [-3.95, 8.38, 9.69], [-1.98, 5.59, 9.59], [-3.95, 5.58, 12.44], [-1.97, 8.38, 12.44], [3.9, 2.77, 15.25], [-2.05, 5.58, 15.18], [-4.0, 5.57, 18.6], [-2.04, 8.32, 17.74], [7.89, 5.58, 6.83], [1.97, 2.79, 7.0], [0.0, 2.79, 9.69], [-5.92, 5.59, 9.59], [0.0, 0.0, 12.44], [1.97, 2.79, 12.44], [0.01, 2.74, 15.14], [-5.84, 5.58, 15.4], [7.77, 5.57, 17.94], [1.87, 2.73, 18.05], [-0.0, 5.58, 6.83], [1.97, 8.37, 7.0], [0.0, 8.38, 9.69], [1.97, 5.59, 9.59], [0.0, 5.58, 12.44], [1.97, 8.38, 12.44], [0.01, 8.42, 15.15], [2.06, 5.57, 15.17], [0.02, 5.57, 17.71], [1.85, 8.41, 18.11], [3.95, 5.58, 6.83], [-1.98, 2.79, 7.0], [3.95, 8.38, 9.69], [5.92, 5.59, 9.59], [3.95, 5.58, 12.44], [-1.97, 2.79, 12.44], [3.89, 8.39, 15.27], [5.79, 5.58, 15.28], [3.85, 5.57, 18.29], [-2.02, 2.83, 17.76], [2.3, 3.6, 33.56], [0.12, 9.18, 33.19], [5.84, 5.46, 32.75], [3.17, 5.46, 31.49], [0.61, 7.32, 30.94], [-1.99, 9.18, 30.5], [3.23, 3.61, 29.23], [1.09, 5.46, 28.51], [6.73, 5.45, 28.43], [2.37, 5.49, 25.86], [0.11, 11.06, 25.79], [-2.04, 9.19, 25.08], [3.19, 3.64, 23.79], [0.58, 5.48, 23.29], [5.82, 5.48, 22.86], [3.12, 5.48, 21.54], [1.06, 3.47, 20.81], [-1.26, 9.24, 20.72], [-5.59, 5.46, 33.56], [0.12, 5.46, 33.19], [-2.05, 7.32, 32.75], [-4.73, 7.33, 31.49], [0.61, 3.6, 30.94], [-1.99, 5.46, 30.5], [-4.67, 5.47, 29.23], [1.09, 1.74, 28.51], [-1.17, 7.31, 28.43], [2.37, 1.76, 25.86], [0.11, 7.34, 25.79], [-2.04, 5.48, 25.07], [-4.7, 5.48, 23.81], [0.57, 1.78, 23.32], [-2.02, 7.34, 22.83], [-4.65, 7.34, 21.56], [-6.85, 5.48, 21.09], [-1.13, 5.48, 20.72], [2.3, 7.32, 33.56], [0.12, 1.74, 33.19], [-2.05, 3.6, 32.75], [-4.73, 3.6, 31.49], [-7.29, 5.46, 30.94], [-1.99, 1.73, 30.5], [3.23, 7.33, 29.23], [1.09, 9.18, 28.51], [-1.17, 3.59, 28.43], [2.37, 9.21, 25.86], [0.11, 3.62, 25.79], [-2.04, 1.77, 25.08], [3.18, 7.33, 23.79], [0.58, 9.19, 23.32], [-2.02, 3.63, 22.83], [-4.64, 3.63, 21.55], [1.06, 7.49, 20.84], [-1.26, 1.73, 20.72]], "largest_force_eV_per_A": 0.052}, "run_times": ["structure search with the learned potential PET-MAD and D3 (94 atoms): 74 s on 16 vCPUs (AMD EPYC).", "r²SCAN+rVV10 relaxation of a slab in our DFT code, 3 runs (40 to 94 atoms): 37 to 419 s each on 16 vCPUs (AMD EPYC).", "r²SCAN+rVV10 single point of a slab in our DFT code, 3 runs (40 to 94 atoms): 45 to 361 s each on 16 vCPUs (AMD EPYC)."]}